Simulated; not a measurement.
{"formula": "Sc4Bi2AsTe", "space_group": "P2/m", "property": "orbital make-up of the electronic states", "method": {"name": "r²SCAN+rVV10, with Löwdin's projections of the states", "program": "our DFT code", "known_error": "In our tests on 61 crystals, our DFT code and VASP agreed within 0.05 eV on a centre and 1 point on a share nine times in ten, but another choice of orbitals often changes a share by 10 to 60% of itself, and typically moves a centre by 0.1 eV, or by 0.3 for an early metal's d and 0.7 for a metal's p."}, "notes": ["Our DFT code projects the states on free atoms' orbitals, made orthogonal by Löwdin's method, and our own script averages over energy, so counts and shares are approximate.", "A shell's centre is the mean energy of the middle 80% of its filled states, over all its element's atoms, and its marks are the means around their 10% and 90% points. Its count includes its share of the bonds, so a formally empty shell has one too.", "Energies are from the Fermi level, and states are counted down to −17 eV. A shell may have gaps between its marks, so its centre is a mean and needn't be a level. Weight in a distant band can pull a mark far out, and the centre too.", "Densities of states are of both spins, and are converged to about 5%, except beside narrow peaks and in dips. Those at the Fermi level are averaged over about 0.1 eV, so beside a steep edge they take in its tail.", "The rest of the states lies in shells that aren't named, such as most elements' outer s, or in no orbital, as between the atoms. Most metals' empty p shells aren't projected on, so their neighbours' counts and shares take in part of that weight.", "The d shell of Sc is wide enough to take in part of the neighbours' states, so its weight in the filled states and at the Fermi level can be too high.", "These states are calculated without spin–orbit coupling, which would split Bi 6p and Te 5p."], "structure": {"cell": {"a": 7.121, "b": 4.095, "c": 7.15, "beta": 109.14}, "sites": [["Sc", "2m", 0.2297, 0, 0.7305], ["Sc", "2n", 0.2372, 0.5, 0.2602], ["Bi", "1a", 0, 0, 0], ["Bi", "1e", 0.5, 0.5, 0], ["As", "1f", 0, 0.5, 0.5], ["Te", "1g", 0.5, 0, 0.5]], "relaxed_in": "r²SCAN+rVV10", "starting_structure": "a calculated one from the Alexandria database"}, "values": {"filled_shells": {"Sc 3d": {"electrons_per_atom": 1.8, "centre_eV": -2.67, "lower_mark_eV": null, "upper_mark_eV": -0.6}, "Bi 6s": {"electrons_per_atom": 1.7, "centre_eV": -11.29, "lower_mark_eV": -11.9, "upper_mark_eV": -10.2}, "Bi 6p": {"electrons_per_atom": 4.0, "centre_eV": -2.75, "lower_mark_eV": -4.7, "upper_mark_eV": -1.4}, "As 4s": {"electrons_per_atom": 1.6, "centre_eV": -11.35, "lower_mark_eV": -11.8, "upper_mark_eV": -10.6}, "As 4p": {"electrons_per_atom": 4.2, "centre_eV": -3.3, "lower_mark_eV": -4.9, "upper_mark_eV": -2.2}, "Te 5s": {"electrons_per_atom": 1.7, "centre_eV": -12.83, "lower_mark_eV": -13.1, "upper_mark_eV": -11.6}, "Te 5p": {"electrons_per_atom": 4.6, "centre_eV": -4.49, "lower_mark_eV": -5.5, "upper_mark_eV": -2.7}}, "states_at_the_fermi_level_per_eV_per_atom": 0.33, "mean_states_per_eV_per_atom_in_ranges_from_the_fermi_level": {"−1.5 to 0 eV": 0.24, "−0.3 to 0 eV": 0.27, "0 to 0.3 eV": 0.48, "0 to 1.5 eV": 1.04}, "shares_at_the_fermi_level_percent": {"Sc 3d": 82, "Bi 6p": 7, "As 4p": 2, "Te 5p": 2, "the rest": 6}, "states_at_the_fermi_level_per_eV_per_atom_of_its_element": {"Sc 3d": 0.54, "Bi 6s": 0.002, "Bi 6p": 0.092, "As 4s": 0.003, "As 4p": 0.05, "Te 5s": 0.004, "Te 5p": 0.05}}, "ground_state": {"method": "r²SCAN+rVV10", "program": "our DFT code", "energy_above_hull_meV_per_atom": 65, "magnetic_order": "none"}, "notes_on_the_results": {"notes": ["Part of Sc 3d lies far down, among the s bands, which pull its lower mark down to −7.2 eV, so that isn't given as a value.", "Within 1.5 eV of the Fermi level the density of states, per eV and atom and averaged over about 0.1 eV, is highest (2.55) at the upper end of that range. Within 1.5 eV of the Fermi level it is lowest (0.15) at −0.60 eV."]}, "run_times": {"this_property": ["Our DFT code, r²SCAN+rVV10 single point with density of states (8 atoms, 324 k-points, 1,600-point k-mesh for the density of states): 29 s on 16 vCPUs (AMD EPYC)."]}}